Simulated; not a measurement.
{"formula": "YTaO4", "space_group": "P2/c", "property": "point defect", "of": {"defect": "interstitial Y"}, "method": {"name": "r²SCAN supercell at one k-point, searched from several starting structures in PBEsol, corrected for its size, and set against HSE06's band edges", "program": "VASP 6.6.1, with our DFT code for the band edges and the permittivity, and pydefect 0.10.1 for the correction", "known_error": "This sort of defect wasn't checked systematically, but donors' levels deeper than 0.1 eV were 0.4 eV from measured ones on average, and anion vacancies' 0.6 eV; formation energies were 0.5 eV off for Schottky and Frenkel pairs, nearly all in halides, and a like calculation of neutral oxygen vacancies was 0.8 eV off."}, "notes": ["Charges from +3 to −1 were calculated, in a supercell of 72 atoms whose images lie 9.5 Å apart. There, at one mean-value k-point, away from Γ, VASP relaxed 14 defect structures with PBEsol, and then, with r²SCAN, the best at each charge that the defect held. A relaxation stops, often at its first step in the second functional, once it is predicted to gain under 4 meV more in the first or 8 meV in the second, and that gain is counted. One that runs out of steps may have up to 50 meV left. The size correction (after Kumagai and Oba) uses a static permittivity of 13 to 21 by axis.", "The remaining notes are on the crystal's structure and ground state.", "In a wide-gap oxide of Ti, V, Nb, Ta, Mo or W, the gap in r²SCAN is typically 0 to 15% below the measured edge of absorption, by our tests."], "caution": "Some of these results are doubtful; see the notes after them.", "values": {"host_band_gap_eV": 5.67, "stable_charges": [3, 2, 1, 0, -1], "transition_levels": [{"charges": "+3/+2", "above_valence_band_eV": 3.61, "below_conduction_band_eV": 2.06}, {"charges": "+2/+1", "above_valence_band_eV": 4.12, "below_conduction_band_eV": 1.55}, {"charges": "+1/0", "above_valence_band_eV": 4.67, "below_conduction_band_eV": 1.01}, {"charges": "0/-1", "above_valence_band_eV": 5.0, "below_conduction_band_eV": 0.67}], "formation_energy_with_fermi_level_at_valence_band_top_eV": {"+3": -5.68, "+2": -2.07, "+1": 2.05, "0": 6.72, "-1": 11.72}, "formation_energy_with_fermi_level_in_mid_gap_eV": 2.83, "growth_for_these_energies": {"favours_the_defect": "most", "chemical_potentials_from_elements_at_0_K_eV": {"Y": -2.77}, "in_equilibrium_with": ["elemental Ta", "solid Y₃TaO₇ from the Materials Project"]}, "opposite_growth": {"chemical_potentials_from_elements_at_0_K_eV": {"Y": -8.89}, "in_equilibrium_with": ["O₂ gas at 1000 K and 1 bar", "solid YTa₃O₉ from the Materials Project"], "adds_to_formation_energy_eV": 6.13}, "unpaired_electrons": {"+3": 0, "+2": 1, "+1": 0, "0": 1, "-1": 0}, "capture_of_a_carrier": {"charge_before": 2, "captures": "hole", "zero_phonon_line_eV": 3.61, "relaxation_energy_eV": 0.64, "mean_phonon_energy_meV": 64, "huang_rhys_factor": null, "classical_barrier_to_nonradiative_capture_eV": 3.42, "emission_peak_if_radiative_eV": 2.97, "emission_width_at_300_K_eV": 0.52}}, "structure": {"cell": {"a": 5.115, "b": 5.459, "c": 5.305, "beta": 96.46}, "sites": [["Y", "2e", 0, 0.234, 0.25], ["Ta", "2f", 0.5, 0.6947, 0.25], ["O", "4g", 0.2512, 0.0841, 0.5994], ["O", "4g", 0.2683, 0.4367, 0.9925]], "relaxed_in": "r²SCAN", "starting_structure": "a measured one from the Crystallography Open Database"}, "ground_state": {"method": "r²SCAN", "program": "our DFT code", "energy_above_hull_meV_per_atom": 0, "magnetic_order": "none"}, "notes_on_the_results": {"notes": ["Aligned by the mean electrostatic potential, HSE06's valence-band top lies 0.73 eV below r²SCAN's, and its conduction-band bottom 0.38 eV above r²SCAN's, whose gap is 4.56 eV with the supercell's settings. These values leave out spin–orbit coupling, which narrows the ground state's gap by 0.03 eV. Unless it is said below, a deep level stays put while those edges move, so its depth changes by that edge's shift.", "At a charge of +3, it has 6 O at 2.11 to 2.27 Å. At a charge of +2, with one unpaired electron and 71% of the atoms' spin on one Y and two Ta, it has 8 O at 2.18 to 2.60 Å. At a charge of +1, it has 8 O at 2.22 to 2.57 Å. At a charge of 0, with one unpaired electron and 59% of the atoms' spin on one Ta and one Y, it has 8 O at 2.26 to 2.57 Å. At a charge of −1, it has 8 O at 2.28 to 2.64 Å.", "From its element at 0 K, whatever else that would form, it costs 2.77 eV less.", "At a charge of +2 the defect can capture a hole from the valence-band top, which frees 3.61 eV. The atoms then move, by 3.5 amu^½ Å in mass-weighted distance, and give 0.64 eV to phonons, so the emission peaks at 2.97 eV. Of that relaxation, 0.30 eV is the correction for the cell's size, mostly for the ions' polarisation beyond it. The motion and its forces are only those within the cell. By the forces that set off that motion, the phonons' mean energy is 64 meV, and so the Huang–Rhys factor is 10. That makes the band 0.48 eV wide at half its height in the cold, and 0.52 eV at 300 K. The two states' parabolas cross 3.4 eV up, which is the classical barrier to capture without light. Any error in HSE06's gap passes into these energies. Stiff modes rule the phonons' mean energy, and far softer ones the atoms' motion, so that Huang–Rhys factor can't be trusted. The hole is taken from its band's edge, though by this method it first traps itself in this crystal, by 0.50 eV, which would lower the zero-phonon line by as much. In our tests in GaN, this method's emission peaks were 0.15 to 0.9 eV too low.", "O₂ is taken as no richer than at 1000 K and 1 bar, and all else is at 0 K. With the Fermi level less than 1.89 eV above the valence-band top its energy is below zero, so it would form until it had pushed the Fermi level back.", "The size correction reaches 1.7 eV, so the energy at a charge of +3 is less sure. Each charge's spin was chosen in PBEsol, at a k-point that splits degenerate levels, so a higher one may be the true one. Only its likeliest places were calculated, so a lower one may have been missed. Only the nearest neighbours are listed, so longer bonds may be left out. Where Y has a partly filled d shell, its levels are less sure, since r²SCAN misplaces such a shell. In such a compound of Ta, HSE06's gap may be too wide as well as too narrow, and the levels' depths err with it. The edges' error also passes into the formation energies of charged states, and of those with a shallow or localised carrier."]}, "run_times": {"this_property": ["Our DFT code, r²SCAN single point (12 atoms, 72 k-points): 7 s on 4 vCPUs (AMD EPYC).", "Our DFT code, HSE06 single point with band energies (12 atoms, 40 k-points, bands at 4 k-points): 84 s on 16 vCPUs (Intel Xeon).", "Our DFT code, r²SCAN single point with band energies (12 atoms, 126 k-points, bands at 4 k-points): 8 s on 4 vCPUs (AMD EPYC).", "Our DFT code, r²SCAN DFPT Γ-point phonons, permittivity and Born charges with their ground state (12 atoms, 72 k-points, further k-points of its own for the field's response): 16 s on 16 vCPUs (AMD EPYC).", "pydefect, finite-size charge corrections, 18 runs: 2 to 4 s each on 4 vCPUs, summing to 46 s.", "Its runs, timed or not, include those on the perfect crystal, and any on an element, but not those behind its hull of competing phases."]}}